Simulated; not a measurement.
{"formula": "Nb2Fe3Co", "space_group": "P6_3/mmc", "property": "magnetic moments under pressure", "method": {"name": "r²SCAN, from cells of slightly less and more volume with the shape and atoms relaxed, at 0 K", "program": "dft", "known_error": "In our tests of r²SCAN on three strongly magnetic metals, the net moment's fall with pressure was within 12% of the measured one in two of them, but three times too small in YFe₂, and in 29 crystals whose d ln m/d ln V was 1 or more, another meta-GGA found no magnetic order in half, and typically differed by a factor of two in the rest."}, "notes": ["The remaining notes are on the crystal's structure and ground state.", "r²SCAN puts the magnetic metals Cr, Fe and Co too low in energy beside many of their compounds, so one that has been made can seem unstable, most of all where that element is among its competing phases.", "r²SCAN can give a metal moments that are too large, or that the real one lacks, and can choose the wrong order."], "structure": {"cell": {"a": 4.884, "c": 7.894}, "sites": [["Nb", "4f", "1/3", "2/3", 0.0558], ["Fe", "6h", 0.8315, 0.663, 0.25], ["Co", "2a", 0, 0, 0]], "relaxed_in": "r²SCAN", "starting_structure": "a calculated one from the Alexandria database"}, "values": {"log_moment_slope_with_log_volume": 1.33, "hydrostatic_bulk_modulus_GPa": 163}, "ground_state": {"method": "r²SCAN", "program": "dft", "energy_above_hull_meV_per_atom": 52, "magnetic_order": "ferromagnetic"}, "notes_on_the_results": {"notes": ["With 2% less and more volume (steps of 0.02 in ln V), and the shape and atoms relaxed, in the same magnetic order, the pressure changes by +3.41 and −3.09 GPa, which is a bulk modulus of 163 GPa. Each 1% of volume changes a by 0.37% and c by 0.26%.", "The integral of the spin density's size, which is 1.80 μB per atom, changes by −2.56% when squeezed and by +2.76% when stretched, so d ln m/d ln V is 1.33. The net moment changes by −0.345 and +0.349 μB per formula unit."]}, "run_times": {"this_property": ["r²SCAN relaxation in a fixed cell, 5 runs (12 atoms, 700 k-points, spin-polarised): from 28 s to 64 s (both of those: 3 steps) on 16 vCPUs (Intel Xeon), summing to 3.4 min."]}}